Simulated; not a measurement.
{"material": "P6/mmm VB₂(10-11) on P6₃/mmc Ru(10-10)", "family": "joints between two conductors", "design": {"substrate": "Ru", "film": "VB2", "fit": 1}, "method": "One abrupt interface between two stoichiometric slabs in vacuum, at 0 K, with the film strained to the substrate. Indices are on the axes of each space group's standard setting. Each crystal was relaxed beforehand in r²SCAN+rVV10 in VASP. The learned potential PET-MAD ranked its faces and endings, and with D3 chose the arrangement, and but for magnetic metals and some other magnets set the film's thinning and inner displacements and each slab's far face, which DFT holds as they are. r²SCAN+rVV10 in our DFT code (PAW, 480 eV, dipole correction) relaxed up to 6 Å on each side of the interface, and the same atoms of each slab alone, for up to three pairs of endings. The values are those of the pair with the highest work of separation less the cost of its two cuts, which is the potential's less what the bare slabs gain in DFT.", "check_against_measurements": {"summary": "The works were compared with published values for 30 pairs. The 6 pairs of solid elements, whose values rest on estimated surface energies, were 0.27 J/m² off (root mean square), but the 24 of a metal on a carbide, nitride or boride, mostly measured as liquid drops and then raised by 28% (the median by which the solid metals' calculated surface energies exceed their liquids' measured surface tensions), were 1.3 J/m² too high on average, and their differences hardly beat predicting none (1.15 against 1.26 J/m²). The work functions of 41 faces, nearly all of elements, were 0.31 eV off, and 0.11 eV too low on average. Works between other compounds, and the distance, are unchecked. About a fifth of the library was added after this comparison: most of its magnets, ordered alloys and semimetals, every crystal of over 24 atoms, and those with Pr, Nd or a noble gas.", "properties": {"work of separation": {"bar": "missed, with an error in a change of 1.18 J/m², against a bar of 0.45 and 1.44 for predicting no change", "least_change_taken_as_resolved": "1.45 J/m²"}, "contact potential": {"bar": "missed, with an error in a change of 0.41 eV, against a bar of 0.30 and 0.82 for predicting no change", "least_change_taken_as_resolved": "0.45 eV"}}}, "warnings": ["Nothing tests how far the two crystals would react in time, or whether this interface could be grown. Other faces, endings or oxygen contents can give very different values."], "substrate": {"formula": "Ru", "space_group": "P6_3/mmc", "lattice_lengths_A": [2.699, 2.699, 4.267], "face": "(10-10)", "cells_in_the_ending": 1, "outer_planes_before_relaxing": "Ru, Ru at 0.8 Å, Ru at 2.3 Å", "bare_work_function_eV": 4.87}, "film": {"formula": "VB2", "space_group": "P6/mmm", "lattice_lengths_A": [2.986, 2.986, 3.008], "face": "(10-11)", "cells_in_the_ending": 1, "outer_planes_before_relaxing": "B, V at 0.3 Å, B at 0.7 Å, B at 2.0 Å", "on_the_relaxed_bare_face": "each element's outermost atom lies at a depth of 0.0 Å for B and 0.4 Å for V", "note": "The lattice lengths are the unstrained crystal's, and the bare levels the strained film's.", "bare_work_function_eV": 4.74}, "fit": "4 cells of VB₂(10-11) on 4 of Ru(10-10), with [2-1-1-3] along [0001], in 46.1 Å² and 112 atoms; the film is strained by +0.7% and −3.4% in the plane and +0.7% along its normal", "values": {"work_of_separation_J_per_m2": 4.75, "shortest_distance_across_A": 2.06, "contact_potential_eV": -0.13}, "standard_errors": {}, "definitions": {"work_of_separation_J_per_m2": "The energy to part the interface into two relaxed slabs, with the film still strained.", "shortest_distance_across_A": "The shortest distance between an atom of the substrate and one of the film.", "contact_potential_eV": "The film's work function less the substrate's, on the bare faces that join."}, "search": ["the learned potential PET-MAD, with D3's dispersion, relaxed 32 placings, and has a work of separation of 4.93 J/m² for this one", "Ru ends, before relaxing and in one cell of its face, in Ru, Ru at 0.8 Å, Ru at 2.3 Å", "VB₂ ends, before relaxing and in one cell of its face, in B, V at 0.3 Å, B at 0.7 Å, B at 2.0 Å"], "other_endings": [], "bonding": "shortest distance across 2.06 Å (B–Ru, the film's atom first); contacts within 1.17 times their covalent radii and 0.7 Å of both atoms' shortest: B–Ru 28.2 per nm² at 2.06–2.54 Å, V–Ru 15.2 per nm² at 2.37–3.00 Å", "structure": {"cell_A": [[0.0, 4.267, 0.0], [-10.797, 0.0, 0.0], [0.0, 0.0, 35.84]], "symbols": "Ru Ru Ru Ru Ru Ru Ru Ru Ru Ru Ru Ru Ru Ru Ru Ru Ru Ru Ru Ru Ru Ru Ru Ru Ru Ru Ru Ru Ru Ru Ru Ru Ru Ru Ru Ru Ru Ru Ru Ru B V B B V B B V B B V B B V B B V B B V B B V B B V B B V B B V B B V B B V B B V B B V B B V B B V B B V B B V B B V B B V B B V B B V B B V B", "substrate_atoms": 40, "positions_from_the_learned_potential_A": [[-5.4, 3.2, 6.92], [-6.75, 1.06, 7.59], [-6.75, 3.2, 9.11], [-8.1, 1.06, 9.88], [-5.4, 3.2, 11.46], [-6.76, 1.06, 12.21], [-6.75, 3.18, 13.77], [-8.1, 1.03, 14.55], [-5.4, 3.17, 16.06], [-6.71, 0.94, 16.79], [-2.7, 3.2, 6.92], [-4.05, 1.06, 7.59], [-4.05, 3.2, 9.11], [-5.4, 1.06, 9.88], [-2.7, 3.2, 11.46], [-4.04, 1.07, 12.21], [-4.04, 3.2, 13.78], [-5.41, 1.06, 14.46], [-2.69, 3.28, 16.08], [-4.1, 1.12, 16.76], [-10.8, 3.2, 6.92], [-1.35, 1.06, 7.59], [-1.35, 3.2, 9.11], [-2.7, 1.06, 9.88], [-0.0, 3.2, 11.46], [-1.34, 1.07, 12.24], [-1.33, 3.22, 13.84], [-2.68, 1.11, 14.55], [-10.78, 3.22, 16.17], [-1.39, 1.18, 16.95], [-8.1, 3.2, 6.92], [-9.45, 1.06, 7.59], [-9.45, 3.2, 9.11], [-0.0, 1.06, 9.88], [-8.1, 3.2, 11.46], [-9.46, 1.06, 12.24], [-9.45, 3.19, 13.83], [-10.79, 1.07, 14.6], [-8.09, 3.13, 16.06], [-9.4, 1.01, 16.96], [-0.06, 1.12, 28.92], [-10.05, 3.33, 28.47], [-1.19, 2.25, 28.46], [-0.84, 3.24, 26.96], [-0.06, 1.11, 26.59], [-10.08, 3.24, 26.29], [-1.61, 1.09, 24.98], [-0.84, 3.22, 24.66], [-0.07, 1.08, 24.33], [-10.49, 2.14, 23.02], [-1.61, 1.07, 22.72], [-0.84, 3.19, 22.38], [-0.46, 4.25, 21.09], [-10.5, 2.12, 20.74], [-1.61, 1.04, 20.44], [-1.27, 2.06, 19.06], [-0.47, 4.17, 18.89], [-10.55, 2.13, 18.35], [-2.76, 2.18, 28.92], [-1.95, 0.13, 28.47], [-3.89, 3.32, 28.46], [-3.54, 0.04, 26.96], [-2.76, 2.18, 26.59], [-1.99, 0.04, 26.29], [-4.31, 2.16, 24.98], [-3.54, 0.02, 24.66], [-2.77, 2.15, 24.33], [-2.39, 3.2, 23.02], [-4.32, 2.14, 22.71], [-3.55, 4.26, 22.37], [-3.16, 1.06, 21.11], [-2.39, 3.18, 20.75], [-4.31, 2.13, 20.42], [-3.92, 3.13, 19.04], [-3.17, 0.96, 18.95], [-2.4, 3.09, 18.28], [-5.46, 3.25, 28.92], [-4.65, 1.2, 28.47], [-6.58, 0.12, 28.46], [-6.24, 1.1, 26.96], [-5.46, 3.25, 26.59], [-4.68, 1.11, 26.29], [-7.01, 3.23, 24.98], [-6.24, 1.08, 24.66], [-5.46, 3.22, 24.33], [-5.09, 0.0, 23.02], [-7.02, 3.21, 22.7], [-6.24, 1.07, 22.36], [-5.86, 2.14, 21.06], [-5.09, 0.01, 20.73], [-7.01, 3.21, 20.37], [-6.64, 4.25, 18.98], [-5.84, 2.14, 18.85], [-5.08, 4.18, 18.27], [-8.16, 0.05, 28.92], [-7.35, 2.27, 28.47], [-9.28, 1.19, 28.46], [-8.93, 2.17, 26.96], [-8.16, 0.05, 26.59], [-7.38, 2.18, 26.29], [-9.71, 0.03, 24.98], [-8.94, 2.15, 24.66], [-8.16, 0.02, 24.33], [-7.79, 1.07, 23.02], [-9.71, 0.0, 22.7], [-8.94, 2.13, 22.36], [-8.56, 3.19, 21.05], [-7.78, 1.07, 20.73], [-9.72, 4.25, 20.43], [-9.38, 1.07, 19.13], [-8.62, 3.19, 18.8], [-7.83, 1.12, 18.5]], "relaxed_positions_A": [[-5.4, 3.2, 6.92], [-6.75, 1.06, 7.59], [-6.75, 3.2, 9.11], [-8.1, 1.06, 9.88], [-5.4, 3.2, 11.46], [-6.76, 1.06, 12.21], [-6.75, 3.18, 13.79], [-8.1, 1.04, 14.55], [-5.38, 3.17, 16.09], [-6.72, 0.95, 16.81], [-2.7, 3.2, 6.92], [-4.05, 1.06, 7.59], [-4.05, 3.2, 9.11], [-5.4, 1.06, 9.88], [-2.7, 3.2, 11.46], [-4.04, 1.07, 12.21], [-4.04, 3.21, 13.79], [-5.4, 1.06, 14.47], [-2.69, 3.26, 16.08], [-4.07, 1.11, 16.78], [-10.8, 3.2, 6.92], [-1.35, 1.06, 7.59], [-1.35, 3.2, 9.11], [-2.7, 1.06, 9.88], [-0.0, 3.2, 11.46], [-1.34, 1.07, 12.23], [-1.33, 3.21, 13.84], [-2.7, 1.09, 14.53], [-10.79, 3.22, 16.18], [-1.41, 1.16, 16.96], [-8.1, 3.2, 6.92], [-9.45, 1.06, 7.59], [-9.45, 3.2, 9.11], [-0.0, 1.06, 9.88], [-8.1, 3.2, 11.46], [-9.46, 1.06, 12.24], [-9.45, 3.19, 13.84], [-10.8, 1.07, 14.58], [-8.09, 3.13, 16.08], [-9.37, 1.02, 16.96], [-0.09, 1.13, 28.97], [-10.07, 3.35, 28.53], [-1.21, 2.27, 28.51], [-0.86, 3.25, 27.02], [-0.08, 1.12, 26.65], [-10.11, 3.25, 26.35], [-1.63, 1.1, 25.04], [-0.86, 3.23, 24.72], [-0.09, 1.09, 24.38], [-10.51, 2.15, 23.07], [-1.63, 1.07, 22.76], [-0.87, 3.2, 22.42], [-0.49, 4.25, 21.12], [-10.51, 2.12, 20.75], [-1.63, 1.04, 20.45], [-1.3, 2.06, 19.06], [-0.49, 4.17, 18.9], [-10.57, 2.14, 18.33], [-2.79, 2.19, 28.97], [-1.98, 0.15, 28.53], [-3.91, 3.33, 28.51], [-3.56, 0.05, 27.02], [-2.78, 2.19, 26.65], [-2.01, 0.05, 26.35], [-4.33, 2.17, 25.04], [-3.56, 0.03, 24.72], [-2.79, 2.16, 24.38], [-2.41, 3.22, 23.07], [-4.34, 2.15, 22.76], [-3.57, 4.27, 22.42], [-3.18, 1.06, 21.14], [-2.41, 3.18, 20.78], [-4.32, 2.13, 20.44], [-3.95, 3.13, 19.07], [-3.21, 0.96, 18.98], [-2.43, 3.09, 18.26], [-5.49, 3.26, 28.97], [-4.67, 1.21, 28.53], [-6.61, 0.13, 28.51], [-6.26, 1.12, 27.02], [-5.48, 3.26, 26.65], [-4.71, 1.12, 26.35], [-7.03, 3.24, 25.04], [-6.26, 1.09, 24.72], [-5.49, 3.23, 24.38], [-5.11, 0.02, 23.07], [-7.03, 3.21, 22.74], [-6.26, 1.08, 22.4], [-5.89, 2.14, 21.1], [-5.11, 0.0, 20.75], [-7.04, 3.2, 20.4], [-6.66, 4.24, 19.03], [-5.86, 2.12, 18.87], [-5.1, 4.18, 18.29], [-8.19, 0.06, 28.97], [-7.37, 2.28, 28.53], [-9.31, 1.2, 28.51], [-8.96, 2.18, 27.02], [-8.18, 0.06, 26.65], [-7.41, 2.19, 26.35], [-9.73, 0.04, 25.04], [-8.96, 2.16, 24.72], [-8.19, 0.03, 24.38], [-7.81, 1.08, 23.07], [-9.73, 0.01, 22.76], [-8.96, 2.15, 22.41], [-8.58, 3.2, 21.09], [-7.8, 1.06, 20.76], [-9.74, 4.26, 20.45], [-9.4, 1.07, 19.14], [-8.64, 3.19, 18.84], [-7.84, 1.11, 18.53]], "largest_force_eV_per_A": 0.031}, "run_times": ["structure search with the learned potential PET-MAD and D3 (112 atoms): 113 s on 16 vCPUs (AMD EPYC).", "r²SCAN+rVV10 relaxation of a slab in our DFT code, 3 runs (40 to 112 atoms): 33 to 210 s each on 16 vCPUs (AMD EPYC, Intel Xeon).", "r²SCAN+rVV10 single point of a slab in our DFT code, 3 runs (40 to 112 atoms): 21 to 351 s each on 16 vCPUs (AMD EPYC, Intel Xeon)."]}